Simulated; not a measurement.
{"formula": "Sc2WRu5Si2", "space_group": "P4/mbm", "property": "Bader charges", "method": {"name": "r²SCAN, with Bader's analysis of the density", "program": "our DFT code", "known_error": "In our tests on over 100 crystals, our DFT code's and VASP's mean charges of an element differed by 0.01 e in the median, and by about 0.3 e at most, in perchlorates, where our DFT code's match a calculation with all the electrons."}, "notes": ["Sites are numbered by element in the order of the structure's list, and are given only where an element's atoms differ by 0.05 e or more.", "A Bader charge is not an oxidation state: in a salt it's usually smaller, and in an alloy it also counts how the atoms share the space.", "Our own script averages the atoms' charges, and gives any maximum of the density on a bond between two like atoms of a non-metal or metalloid to those atoms.", "Electrons between the atoms, as in an electride, count as an atom's unless the density has a maximum there.", "The values leave out spin–orbit coupling."], "caution": "The crystal's structure or ground state is in some doubt; see the notes after the results.", "structure": {"cell": {"a": 9.767, "c": 3.156}, "sites": [["Sc", "4g", 0.1723, 0.6723, 0], ["W", "2a", 0, 0, 0], ["Ru", "2c", 0, 0.5, 0.5], ["Ru", "8j", 0.0697, 0.2041, 0.5], ["Si", "4g", 0.3732, 0.8732, 0]], "relaxed_in": "r²SCAN", "starting_structure": "a calculated one from the Alexandria database"}, "values": {"mean_charges_e": {"Sc": 1.65, "W": 0.78, "Ru": -1.05, "Si": 0.58}, "charges_of_unlike_sites_e": {"Ru1": -1.22, "Ru2": -1.01}, "mean_basin_volumes_Å3": {"Sc": 10.3, "W": 14.8, "Ru": 18.9, "Si": 10.3}}, "ground_state": {"method": "r²SCAN", "program": "our DFT code", "energy_above_hull_meV_per_atom": 0, "magnetic_order": "none"}, "notes_on_the_results": {"notes": ["The remaining notes are on the crystal's structure and ground state.", "The ground state's bands, in r²SCAN, touch or overlap only slightly, and that functional can close a real gap."]}, "run_times": {"this_property": ["Our DFT code, r²SCAN single point with Bader charges (20 atoms, 288 k-points): 28 s on 16 vCPUs (AMD EPYC)."]}}